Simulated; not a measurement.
{"formula": "C18H12Dy2O14", "space_group": "P-1", "property": "surface energy and band edges", "of": {"face": "(0 2 -1)", "terminations": ["half a plane of H, with H (out of C3H2) at 0.47 Å, O (out of CHO) at 0.70 Å, O (out of C2HO) at 1.01 Å, H at 1.60 Å, O at 1.71 Å, CH (out of C2HO) at 2.13 Å, C at 2.25 Å, CH (out of CHO) at 2.39 Å, C at 2.53 Å, C3H (out of C3H2) at 2.70 Å, DyCO3 at 2.90 Å, half a plane of H at 3.11 Å, DyCO2 (out of DyCO3) at 3.30 Å and C3H2 at 3.51 Å beneath it as cut", "O (out of DyCO3), with half a plane of H at 0.20 Å, H (out of C3H2) at 0.67 Å, O (out of CHO) at 0.89 Å, CO (out of C2HO) at 1.16 Å, O at 1.34 Å, H at 1.80 Å, O at 1.91 Å, O at 2.14 Å, C2H (out of C2HO) at 2.34 Å, C at 2.45 Å, CH (out of CHO) at 2.59 Å, C at 2.72 Å, C3H (out of C3H2) at 2.89 Å, DyCO3 at 3.09 Å, half a plane of H at 3.30 Å and DyCO3 at 3.49 Å beneath it as cut"]}, "method": {"name": "r²SCAN+rVV10 on a slab", "program": "our DFT code"}, "notes": ["The cut isn't flat, but goes round some atoms.", "The cut breaks 3.8 Dy–O (2.31 to 2.37 Å) bonds per nm², besides 3.8 H···O (1.71 Å) hydrogen bonds, for the two new faces together.", "The slab's two sides differ, so its energy and stress are their means, and any pair of numbers is in the order of the terminations.", "The slab is bare and stoichiometric. A learned potential (PET-OMat) chose its cut.", "The remaining notes are on the crystal's structure and ground state.", "Dy is calculated as trivalent, with its 4f electrons held in the core, so their moment and levels are left out. Its PAW file is pslibrary's, regenerated with an added f projector that was set by agreement with VASP.", "The gap in r²SCAN+rVV10 is usually too narrow, but the 4f levels that are left out, above all Pr's and Tb's, can really lie inside a wide gap, and make the real one narrower still."], "caution": "Some of these results are doubtful; see the notes after them.", "values": {"mean_surface_energy_J_per_m2": null, "ionisation_energy_eV": null, "electron_affinity_eV": null}, "structure": {"cell": {"a": 7.028, "b": 7.487, "c": 10.1, "alpha": 75.06, "beta": 72.07, "gamma": 87.9}, "sites": [["Dy", "2i", 0.1862, 0.2844, 0.487], ["H", "2i", 0.2243, 0.4154, 0.1509], ["H", "2i", 0.1895, 0.8028, 0.0857], ["H", "2i", 0.3384, 0.3924, 0.8994], ["H", "2i", 0.2774, 0.6619, 0.3271], ["H", "2i", 0.4387, 0.8069, 0.8494], ["H", "2i", 0.4922, 0.5869, 0.3286], ["C", "2i", 0.0651, 0.4893, 0.8575], ["C", "2i", 0.126, 0.4508, 0.0851], ["C", "2i", 0.1296, 0.464, 0.7095], ["C", "2i", 0.1905, 0.4395, 0.9436], ["C", "2i", 0.2124, 0.9886, 0.2761], ["C", "2i", 0.3264, 0.8879, 0.0478], ["C", "2i", 0.3602, 0.9971, 0.1322], ["C", "2i", 0.419, 0.9286, 0.5569], ["C", "2i", 0.4655, 0.89, 0.916], ["O", "2i", 0.0354, 0.5326, 0.6205], ["O", "2i", 0.1142, 0.8358, 0.3437], ["O", "2i", 0.1961, 0.1278, 0.3246], ["O", "2i", 0.25, 0.9878, 0.6053], ["O", "2i", 0.2719, 0.3587, 0.675], ["O", "2i", 0.3578, 0.5517, 0.3309], ["O", "2i", 0.4722, 0.7655, 0.5908]], "relaxed_in": "r²SCAN+rVV10", "starting_structure": "a measured one from the Crystallography Open Database", "slab": {"atoms": 276, "thickness_A": 18.6, "surface_cell": {"a": 7.03, "b": 22.37, "gamma": 88.6}}}, "ground_state": {"method": "r²SCAN+rVV10", "program": "our DFT code", "energy_above_hull_meV_per_atom": 135, "magnetic_order_without_4f_moments": "none"}, "notes_on_the_results": {"notes": ["As cut, the slab has an electric field inside, from a polar cut or from charge that passes between its sides, and it wasn't relaxed. Another termination of this face needn't have one. Such a field tilts a slab's levels, and makes its energy depend on its thickness. So its figures are unreliable, and none is given as a value."], "on_the_method": {"known_error": "None applies, since it gives no value."}}, "run_times": {"this_property": ["The learned potential PET-OMat, first guess at the structure, which DFT may not use (46 atoms): 18 s on 4 vCPUs (Intel Xeon).", "The learned potential PET-OMat, screening and relaxations of candidate slabs, 8 runs: from 9 s (at most 128 atoms) to 21 min (at most 200 atoms, 8 faces) on 16 vCPUs, summing to 58 min.", "Our DFT code, r²SCAN+rVV10 relaxation in a fixed cell, 2 runs (4 k-points, cell with vacuum, 11 steps): 1.9 min (138 atoms) and 4.0 min (230 atoms) on 16 vCPUs (Intel Xeon).", "Our DFT code, r²SCAN+rVV10 single point, 20 runs: from 6 s (46 atoms, 24 k-points) to 32 min (276 atoms, 24 k-points, cell with vacuum) on 16 vCPUs, summing to 95 min.", "Our DFT code, r²SCAN+rVV10 single point with band energies, 3 runs: from 7 s (46 atoms, 12 k-points, bands at 1 k-point) to 2.6 min (230 atoms, 4 k-points, bands at 14 k-points, cell with vacuum) on 16 vCPUs (Intel Xeon), summing to 2.8 min.", "Our DFT code, HSE06 single point with band energies (46 atoms, 12 k-points, bands at 2 k-points): 1.9 min on 16 vCPUs (AMD EPYC).", "Our DFT code, HSE06 single point (138 atoms, 4 k-points, cell with vacuum): 3.1 h on 32 vCPUs (Intel Xeon).", "Together these used 144 vCPU-hours.", "These runs were for 5 cuts of its faces together."]}}